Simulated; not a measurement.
{"formula": "CuCoO3", "space_group": "R-3", "property": "infrared spectrum", "method": {"name": "r²SCAN+U (U = 2.3 eV on Co), from the harmonic vibrations at Γ and the Born charges, with those charges from Berry phases, and with the electronic permittivity in HSE06", "program": "dft", "known_error": "In our tests of r²SCAN on 200 measured infrared and Raman lines of 41 crystals, half of the frequencies were within 1.6% and nine in ten within 7%, soft ones worst, but no intensity was compared with a measurement; none of those tests was on a magnet."}, "notes": ["In our tests HSE06's electronic permittivity was 5% below the measured one in MnO, and 7 to 25% below PBEsol+U's in four oxides.", "By symmetry, the optical modes are 5Ag + 5Eg, seen in Raman spectra alone; and 4Au + 4Eu, seen in infrared spectra alone.", "Only a few kinds of bond are examined in naming a mode's motion, so it may also stretch others.", "The lines are at their harmonic, transverse frequencies. Stability away from Γ wasn't calculated. Intensities are areas, averaged over directions and for a mole of the formula as it's written. A relative one has the largest as 100, and is null where symmetry forbids the line. Brackets give the direction of the field that is absorbed. Only the main shares of the kinetic energy are given.", "The remaining notes are on the crystal's structure and ground state.", "r²SCAN binds monovalent Cu in oxides too weakly against divalent Cu and the metal, by about 0.1 eV for each Cu atom in our test against measurement. So it makes Cu₂O unstable against CuO and Cu, though the real one is stable.", "r²SCAN+U can choose the wrong magnetic order, or give one to a crystal that really has none."], "caution": "Some of these results are doubtful; see the notes after them.", "structure": {"cell": {"a": 4.849, "c": 13.228}, "sites": [["Cu", "6c", 0, 0, 0.1468], ["Co", "6c", 0, 0, 0.3441], ["O", "18f", 0.0096, 0.3091, 0.253]], "relaxed_in": "r²SCAN+U (U = 2.3 eV on Co)", "starting_structure": "a calculated one from the Open Quantum Materials Database"}, "values": {"infrared_active_lines": 8, "strongest_line_cm-1": 560, "its_intensity_km_per_mol": 495, "total_intensity_km_per_mol": 1698, "highest_polar_longitudinal_frequency_cm-1": 622, "lines": [{"frequency_cm-1": 205, "symmetry": "Ag", "relative_intensity": null, "raman_active": true, "kinetic_energy": "Cu 87%"}, {"frequency_cm-1": 268, "symmetry": "Eu (⊥ c)", "relative_intensity": 23, "raman_active": false, "kinetic_energy": "Cu 54%, Co 41%"}, {"frequency_cm-1": 276, "symmetry": "Eg", "relative_intensity": null, "raman_active": true, "kinetic_energy": "Cu 92%"}, {"frequency_cm-1": 321, "symmetry": "Ag", "relative_intensity": null, "raman_active": true, "kinetic_energy": "Co 81%"}, {"frequency_cm-1": 336, "symmetry": "Au (∥ c)", "relative_intensity": 18, "raman_active": false, "kinetic_energy": "Cu 58%, O 24%, Co 18%"}, {"frequency_cm-1": 343, "symmetry": "Eg", "relative_intensity": null, "raman_active": true, "kinetic_energy": "O 60%, Co 38%"}, {"frequency_cm-1": 405, "symmetry": "Eg", "relative_intensity": null, "raman_active": true, "kinetic_energy": "Co 56%, O 40%"}, {"frequency_cm-1": 428, "symmetry": "Au (∥ c)", "relative_intensity": 4, "raman_active": false, "kinetic_energy": "O 78%, Co 18%"}, {"frequency_cm-1": 443, "symmetry": "Eu (⊥ c)", "relative_intensity": 7, "raman_active": false, "kinetic_energy": "O 98%", "motion": "stretches Cu–O"}, {"frequency_cm-1": 489, "symmetry": "Ag", "relative_intensity": null, "raman_active": true, "kinetic_energy": "O 96%"}, {"frequency_cm-1": 518, "symmetry": "Eg", "relative_intensity": null, "raman_active": true, "kinetic_energy": "O 99%", "motion": "stretches Co–O"}, {"frequency_cm-1": 560, "symmetry": "Eu (⊥ c)", "relative_intensity": 100, "raman_active": false, "kinetic_energy": "O 85%", "motion": "stretches Co–O"}, {"frequency_cm-1": 567, "symmetry": "Au (∥ c)", "relative_intensity": 98, "raman_active": false, "kinetic_energy": "O 72%, Co 27%", "motion": "stretches Co–O and Cu–O"}, {"frequency_cm-1": 573, "symmetry": "Ag", "relative_intensity": null, "raman_active": true, "kinetic_energy": "O 93%", "motion": "stretches Co–O and Cu–O"}, {"frequency_cm-1": 595, "symmetry": "Eu (⊥ c)", "relative_intensity": 86, "raman_active": false, "kinetic_energy": "O 84%", "motion": "stretches Cu–O and Co–O"}, {"frequency_cm-1": 606, "symmetry": "Au (∥ c)", "relative_intensity": 6, "raman_active": false, "kinetic_energy": "O 98%", "motion": "stretches Co–O"}, {"frequency_cm-1": 624, "symmetry": "Ag", "relative_intensity": null, "raman_active": true, "kinetic_energy": "O 99%", "motion": "stretches Cu–O and Co–O"}, {"frequency_cm-1": 630, "symmetry": "Eg", "relative_intensity": null, "raman_active": true, "kinetic_energy": "O 96%", "motion": "stretches Cu–O and Co–O"}]}, "ground_state": {"method": "r²SCAN+U", "program": "dft", "energy_above_hull_meV_per_atom": 40, "magnetic_order": "antiferromagnetic"}, "notes_on_the_results": {"notes": ["The second strongest line, at 567 cm⁻¹, is 98% as strong as the strongest, so a small error could make them change places.", "The Born charges, as means over directions and each element's atoms, are 2.50 for Cu, 1.38 for Co and −1.30 for O. A line's dipole needn't follow from the mean Born charges, since their principal values run from −1.99 to −0.22 for O.", "The remaining notes are on the crystal's structure and ground state.", "One compound that might be among its lowest competing phases, Cu₅Co₁₉O₃₂ (structure by analogy, space group R3m, with 56 atoms in its primitive cell), went uncalculated, so the energy above the hull may be too low.", "The crystal has moments on Cu, which has no U, and in our tests on such compounds the gap in r²SCAN+U was typically a third of HSE06's."]}, "run_times": {"this_property": ["r²SCAN+U finite-difference Γ-point phonons with their ground state (10 atoms, 320 k-points, spin-polarised): 6.3 min on 16 vCPUs (Intel Xeon).", "r²SCAN+U single point with Berry-phase polarisation, 11 runs (10 atoms, 8×8×8 k-mesh, spin-polarised): 16 to 68 s each on 16 vCPUs (Intel Xeon), summing to 8.8 min.", "HSE06 single point (10 atoms, 98 k-points, spin-polarised): 36 s on 16 vCPUs (Intel Xeon).", "HSE06 DFPT permittivity and Born charges with their ground state (10 atoms, 98 k-points, further k-points of its own for the field's response, spin-polarised): 4.6 min on 16 vCPUs (Intel Xeon).", "Together these used 5.4 vCPU-hours."]}}